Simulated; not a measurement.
{"formula": "FeRuPt6", "space_group": "C2/m", "property": "Bader charges", "method": {"name": "r²SCAN, with Bader's analysis of the density", "program": "our DFT code", "known_error": "In our tests on over 100 crystals, our DFT code's and VASP's mean charges of an element differed by 0.01 e in the median, and by about 0.3 e at most, in perchlorates, where our DFT code's match a calculation with all the electrons."}, "notes": ["Sites are numbered by element in the order of the structure's list, and are given only where an element's atoms differ by 0.05 e or more.", "A Bader charge is not an oxidation state: in a salt it's usually smaller, and in an alloy it also counts how the atoms share the space.", "Our own script averages the atoms' charges, and gives any maximum of the density on a bond between two like atoms of a non-metal or metalloid to those atoms.", "Electrons between the atoms, as in an electride, count as an atom's unless the density has a maximum there.", "The values leave out spin–orbit coupling.", "The remaining notes are on the crystal's structure and ground state.", "r²SCAN puts the magnetic metals Cr, Fe and Co too low in energy beside many of their compounds, so one that has been made can seem unstable, most of all where that element is among its competing phases.", "The magnetic orders were compared without spin–orbit coupling, which is strong on Ru, and can change which is lowest.", "r²SCAN can give a metal moments that are too large, or that the real one lacks, and can choose the wrong order."], "structure": {"cell": {"a": 8.76, "b": 3.895, "c": 7.747, "beta": 116.26}, "sites": [["Fe", "2a", 0, 0, 0], ["Ru", "2c", 0, 0, 0.5], ["Pt", "4i", 0.2486, 0, 0.3734], ["Pt", "4i", 0.2467, 0, 0.8742], ["Pt", "4i", 0.4998, 0, 0.7546]], "relaxed_in": "r²SCAN", "starting_structure": "a calculated one from the Alexandria database"}, "values": {"mean_charges_e": {"Fe": 1.02, "Ru": 0.54, "Pt": -0.26}, "charges_of_unlike_sites_e": {"Pt1": -0.23, "Pt2": -0.29, "Pt3": -0.27}, "mean_basin_volumes_Å3": {"Fe": 9.6, "Ru": 13.2, "Pt": 16.0}}, "ground_state": {"method": "r²SCAN", "program": "our DFT code", "energy_above_hull_meV_per_atom": 63, "magnetic_order": "antiferromagnetic"}, "run_times": {"this_property": ["Our DFT code, r²SCAN single point with Bader charges (16 atoms, 480 k-points, spin-polarised): 2.6 min on 16 vCPUs (AMD EPYC)."]}}